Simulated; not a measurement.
{"formula": "La3GaTe2", "space_group": "Fddd", "property": "Bader charges", "method": {"name": "r²SCAN+rVV10, with Bader's analysis of the density", "program": "our DFT code", "known_error": "In our tests on over 100 crystals, our DFT code's and VASP's mean charges of an element differed by 0.01 e in the median, and by about 0.3 e at most, in perchlorates, where our DFT code's match a calculation with all the electrons."}, "notes": ["A Bader charge is not an oxidation state: in a salt it's usually smaller, and in an alloy it also counts how the atoms share the space.", "Our own script averages the atoms' charges, and gives any maximum of the density on a bond between two like atoms of a non-metal or metalloid to those atoms.", "Electrons between the atoms, as in an electride, count as an atom's unless the density has a maximum there.", "The values leave out spin–orbit coupling."], "structure": {"origin_choice": 2, "cell": {"a": 9.147, "b": 12.857, "c": 27.077}, "sites": [["La", "16e", 0.3572, 0.125, 0.125], ["La", "32h", 0.1166, 0.3672, 0.2114], ["Ga", "16g", 0.125, 0.125, 0.0413], ["Te", "16g", 0.125, 0.125, 0.3777], ["Te", "16g", 0.125, 0.125, 0.5443]], "relaxed_in": "r²SCAN+rVV10", "starting_structure": "a calculated one from the Alexandria database"}, "values": {"mean_charges_e": {"La": 1.5, "Ga": -1.79, "Te": -1.35}, "mean_basin_volumes_Å3": {"La": 25.1, "Ga": 38.2, "Te": 42.7}}, "ground_state": {"method": "r²SCAN+rVV10", "program": "our DFT code", "energy_above_hull_meV_per_atom": 33, "magnetic_order": "none"}, "run_times": {"this_property": ["Our DFT code, r²SCAN+rVV10 single point with Bader charges (24 atoms, 135 k-points): 96 s on 16 vCPUs (Intel Xeon)."]}}